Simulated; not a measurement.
{"formula": "AuAsF6", "space_group": "C2/c", "property": "spin–orbit splittings at the band edges", "method": {"name": "r²SCAN with spin–orbit coupling", "program": "dft", "known_error": "In our tests on 11 semiconductors with no atom heavier than tellurium, r²SCAN's split-off energies were typically 5% under the measured ones (in Carrier and Wei, arXiv:cond-mat/0403409), while its gaps are usually too narrow, and its spin splittings have had only one test against measurement (Sakano et al., arXiv:1205.3005)."}, "notes": ["The bands, and so the gap, were made self-consistent with spin–orbit coupling, with no atom moved.", "The crystal has an inversion, which with time reversal keeps every level twofold, so no band's spins are split.", "Coordinates of k are in the reciprocal axes of the conventional cell.", "The remaining notes are on the crystal's structure and ground state.", "In our tests on compounds of Rh, Ir, Pd, Pt or Au with oxygen or a halogen, the gap in r²SCAN was typically 30 to 50% narrower than HSE06's, which may itself be too wide.", "With spin–orbit coupling a gap in r²SCAN is usually too narrow, so it needn't be nearer the real one than the gap without."], "caution": "The crystal's structure or ground state is in some doubt; see the notes after the results.", "structure": {"cell": {"a": 9.859, "b": 4.762, "c": 10.036, "beta": 84.1}, "sites": [["Au", "4e", 0, 0.0142, 0.25], ["As", "4c", 0.25, 0.25, 0], ["F", "8f", 0.1285, 0.4277, 0.9226], ["F", "8f", 0.2149, 0.4535, 0.141], ["F", "8f", 0.1227, 0.0015, 0.564]], "relaxed_in": "r²SCAN", "starting_structure": "a calculated one from the Alexandria database"}, "values": {"r²SCAN_gap_without_the_coupling_eV": 2.16, "r²SCAN_gap_with_the_coupling_eV": 1.9, "valence_top_at": "near k = (0, 0.5, 0)", "conduction_bottom_at": "Γ", "valence_spin_splitting_meV": 0, "valence_spin_splitting_coefficient_α_eV_Å": 0, "conduction_spin_splitting_meV": 0, "conduction_spin_splitting_coefficient_α_eV_Å": 0}, "ground_state": {"method": "r²SCAN", "program": "dft", "energy_above_hull_meV_per_atom": 52, "magnetic_order": "none"}, "notes_on_the_results": {"notes": ["Without the coupling, neither edge is a threefold level that lies clear of the other bands, so no split-off energy is given.", "The remaining notes are on the crystal's structure and ground state.", "The crystal's relaxation moved far from the starting structure."]}, "run_times": {"this_property": ["r²SCAN+SOC single point with band energies (16 atoms, 50 k-points, with a search for the band edges over many further k-points): 13 s on 16 vCPUs (AMD EPYC)."]}}